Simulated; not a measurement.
{"formula": "CdZnSe2", "space_group": "R3m", "property": "point defect", "of": {"defect": "Li on Zn's site"}, "method": {"name": "r²SCAN+rVV10 supercell at one k-point, searched from several starting structures in PBEsol, corrected for its size, and set against HSE06's band edges", "program": "VASP 6.6.1, with our DFT code for the band edges and the permittivity, and pydefect 0.10.1 for the correction", "known_error": "Twenty-four acceptors' levels were 0.26 eV from measured ones on average, and mostly too deep; formation energies were 0.5 eV off for Schottky and Frenkel pairs, nearly all in halides, and a like calculation of neutral oxygen vacancies was 0.8 eV off."}, "notes": ["Charges from +1 to −1 were calculated, in a supercell of 48 atoms whose images lie 11.0 Å apart. There, at one mean-value k-point, away from Γ, VASP relaxed nine defect structures with PBEsol, and then, with r²SCAN+rVV10, the best at each charge that the defect held. A relaxation stops, often at its first step in the second functional, once it is predicted to gain under 4 meV more in the first or 8 meV in the second, and that gain is counted. One that runs out of steps may have up to 50 meV left. The size correction (after Kumagai and Oba) uses a static permittivity of 9.6 to 10.0 by axis.", "Only the nearest neighbours are listed, so longer bonds may be left out.", "The remaining notes are on the crystal's structure and ground state.", "The gap in r²SCAN+rVV10 is typically 20 to 30% too narrow, by our tests."], "structure": {"cell": {"a": 4.135, "c": 20.51}, "sites": [["Cd", "3a", 0, 0, 0], ["Zn", "3a", 0, 0, 0.4974], ["Se", "3a", 0, 0, 0.1282], ["Se", "3a", 0, 0, 0.6161]], "relaxed_in": "r²SCAN+rVV10", "starting_structure": "a calculated one from the Materials Project"}, "values": {"host_band_gap_eV": 1.73, "stable_charges": [0, -1], "transition_levels": [{"charges": "0/-1", "above_valence_band_eV": 0.09, "below_conduction_band_eV": 1.64, "kind": "shallow acceptor"}], "formation_energy_with_fermi_level_at_valence_band_top_eV": {"+1": 1.48, "0": 0.82, "-1": 0.91}, "formation_energy_with_fermi_level_in_mid_gap_eV": 0.04, "growth_for_these_energies": {"favours_the_defect": "most", "chemical_potentials_from_elements_at_0_K_eV": {"Li": -2.13, "Zn": -1.66}, "in_equilibrium_with": ["the phases into which the crystal would decompose, in its place", "elemental Se", "solid ZnSe from the Materials Project", "solid Li₂Se from the Materials Project"]}}, "ground_state": {"method": "r²SCAN+rVV10", "program": "our DFT code", "energy_above_hull_meV_per_atom": 27, "magnetic_order": "none"}, "notes_on_the_results": {"notes": ["Aligned by the mean electrostatic potential, HSE06's valence-band top lies 0.29 eV below r²SCAN+rVV10's, and its conduction-band bottom 0.27 eV above r²SCAN+rVV10's, whose gap is 1.17 eV with the supercell's settings. Unless it is said below, a deep level stays put while those edges move, so its depth changes by that edge's shift.", "The level (0/−1) is shallow: no deeper state of its hole was found by a search that began in PBEsol, and a hydrogen-like model with a calculated band mass of 0.62 free-electron masses binds it by roughly 0.086 eV. No positive state was found to be stable in the gap (though the crossing (+1/−1) lies only 0.29 eV inside the valence band).", "At a charge of −1, it has 4 Se at 2.47 to 2.56 Å, where Zn had 4 Se at 2.43 to 2.50 Å.", "At a charge of +1 it or the atoms near it can rearrange, but the best such structure that was found misses being stable by 0.66 eV where it comes nearest: it has 4 Se at 2.43 to 2.62 Å, where Zn had 4 Se at 2.43 to 2.50 Å, and lies 0.6 Å off the site, and one Se atom has moved 0.9 Å off its site, and two Se have formed a bond of 2.45 Å.", "These energies put the crystal 27 meV per atom above its competing phases of other formulas, which is within the functional's error, so it is taken as level with them, which narrows the chemical potentials' range or fixes them.", "With the Fermi level less than 0.82 eV below the conduction-band bottom its energy is below zero, so it would form until it had pushed the Fermi level back.", "The remaining notes are on the crystal's structure and ground state.", "Another structure of this formula, one built by analogy in space group I-42d, lies 23 meV per atom below the crystal."]}, "run_times": {"this_property": ["Our DFT code, r²SCAN single point, 2 runs (4 atoms): 5 s (108 k-points) and 7 s (392 k-points) on 4 vCPUs (AMD EPYC).", "Our DFT code, r²SCAN single point with band energies, 2 runs (4 atoms, 108 k-points): 4 s (bands at 3 k-points) and 7 s (bands at 68 k-points) on 4 vCPUs (AMD EPYC).", "Our DFT code, HSE06 single point (4 atoms, 196 k-points): 29 s on 16 vCPUs (Intel Xeon).", "Our DFT code, r²SCAN single point with band energies (4 atoms, 196 k-points, bands at 4 k-points): 8 s on 4 vCPUs (Intel Xeon).", "Our DFT code, r²SCAN DFPT Γ-point phonons, permittivity and Born charges with their ground state (4 atoms, 256 k-points, 864-point k-mesh for the density and further k-points of its own for the field's response): 17 s on 16 vCPUs (AMD EPYC).", "pydefect, finite-size charge corrections, 8 runs: 2 to 3 s each on 4 vCPUs (AMD EPYC), summing to 18 s.", "Its runs, timed or not, include those on the perfect crystal, and any on an element, but not those behind its hull of competing phases."]}}